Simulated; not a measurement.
{"formula": "Li3CeSb2", "space_group": "P-3m1", "property": "electronic permittivity and Born charges", "method": {"name": "HSE06 perturbation theory, with the ions held, on the structure from r²SCAN, in its magnetic order and averaged over that order's domains", "program": "dft", "known_error": "In our tests of HSE06 on 15 magnetic insulators, beside four in which it gave no value or didn't finish, the electronic permittivity was typically 6% from the measured one, and no crystal's mean error was much over 10%, except in two compounds of Eu, whose values were 20 and 51% too high."}, "notes": ["The indices and the reflectance, at normal incidence, hold well below the gap and above the vibrations, and the polarisability is by Clausius and Mossotti's relation. A single permittivity is a mean over directions, and the single index and the reflectance follow from the mean electronic permittivity. The principal indices are listed lowest first, and the birefringence is their spread.", "Tensors have x along a and y in the plane of a and b, and a Born tensor is that of the atom at its site's listed position, with a row for each direction of the field. An element's sites are numbered in the structure's order.", "The structure's stability wasn't tested in HSE06.", "The values leave out spin–orbit coupling.", "The remaining notes are on the crystal's structure and ground state.", "r²SCAN leaves the 4f electron of trivalent Ce at the Fermi level, which can make an insulator a metal. A partly filled 4f shell has several states in r²SCAN, and a calculation can end in one that is up to 0.1 eV per atom above the lowest.", "In our tests on intermetallic compounds and pnictides of trivalent Ce, HSE06 narrowed the gap in over a third, and widened it in most others. So the gap in r²SCAN can be too wide as well as too narrow.", "r²SCAN can choose the wrong magnetic order, or give one to a crystal that really has none."], "caution": "Some of these results are doubtful; see the notes after them.", "structure": {"cell": {"a": 4.619, "c": 7.419}, "sites": [["Li", "1a", 0, 0, 0], ["Li", "2d", "1/3", "2/3", 0.1426], ["Ce", "1b", 0, 0, 0.5], ["Sb", "2d", "1/3", "2/3", 0.7562]], "relaxed_in": "r²SCAN", "starting_structure": "a calculated one from the Materials Project"}, "values": {"electronic_permittivity": 12.4, "refractive_index": 3.53, "principal_refractive_indices": [3.518, 3.518, 3.55], "birefringence": 0.032, "reflectance_below_the_gap": 0.312, "electronic_polarisability_Å3_per_formula_unit": 25.9, "electronic_permittivity_tensor": [[12.4, 0, 0], [0, 12.4, 0], [0, 0, 12.6]], "born_charges_e": [{"site": "Li1", "mean": 1.56, "tensor": [[1.47, 0, 0], [0, 1.47, 0], [0, 0, 1.72]]}, {"site": "Li2", "mean": 0.82, "tensor": [[0.69, 0, 0], [0, 0.69, 0], [0, 0, 1.07]]}, {"site": "Ce", "mean": 3.88, "tensor": [[4.26, 0, 0], [0, 4.26, 0], [0, 0, 3.13]]}, {"site": "Sb", "mean": -3.53, "tensor": [[-3.55, 0, 0], [0, -3.55, 0], [0, 0, -3.49]]}]}, "ground_state": {"method": "r²SCAN", "program": "dft", "energy_above_hull_meV_per_atom": 0, "magnetic_order": "antiferromagnetic"}, "notes_on_the_results": {"notes": ["Where the gap without exact exchange is narrow or closed, as it is here, HSE06's electronic permittivity can be far off."]}, "run_times": {"this_property": ["HSE06 single point (12 atoms, 32 k-points, spin-polarised): 7.6 min on 16 vCPUs (AMD EPYC).", "HSE06 DFPT permittivity and Born charges with their ground state (12 atoms, 32 k-points, 600-point non-uniform k-mesh for the field's response in a reduced basis, 12-point k-mesh for the exact exchange in that response, spin-polarised): 72 min on 32 vCPUs (Intel Xeon).", "Together these used 40 vCPU-hours."]}}